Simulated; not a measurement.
{"formula": "LuMnF6", "space_group": "I4/mmm", "property": "magnetic ground state among collinear orders", "method": {"name": "r²SCAN+U (U = 1.7 eV on Mn)", "program": "dft", "known_error": "On oxides and halides with a U in our tests, it told rightly whether a magnet has a net moment or is an antiferromagnet in 158 of 184, missed measured ordered moments by 0.3 μB on average, and gave an order to 10 of 11 that really have none. Its competing phases and elements may have used any of our builds. Put on one zero, their energies agreed within 0.13 meV per atom in nine of ten, but about one magnetic run in fifty ended in another state."}, "notes": ["The moments are spins alone, and a site's is that within a sphere whose radius is about 0.4 of its atom's shortest bond.", "A label such as F1 counts that element's sites, in the structure's order.", "In our tests on five chlorides and bromides, the gap in r²SCAN with a U was up to 1.5 eV too narrow. We have tested no fluoride, whose gap may be several eV too narrow."], "caution": "Some of these results are doubtful; see the notes after them.", "values": {"magnetic_order": "antiferromagnetic", "kind_of_order_is_decided_in_this_method": true, "net_moment_μB_per_formula_unit": 0.0, "site_moments_μB": {"Mn": [3.31, -3.31], "F1": [0.05, -0.05]}, "list_of_orders": [{"order": "the ground state's order (spins opposed in all of the Mn–Mn pairs at 5.68 Å and half at 5.78 Å)", "energy_meV_per_magnetic_atom": -0.5}, {"order": "spins opposed in none of the Mn–Mn pairs at 5.68 Å and all at 5.78 Å", "energy_meV_per_magnetic_atom": -0.3}, {"order": "spins opposed in half of the Mn–Mn pairs at 5.68 Å and half at 5.78 Å", "energy_meV_per_magnetic_atom": -0.2}, {"order": "parallel spins", "energy_meV_per_magnetic_atom": 0}]}, "structure": {"cell": {"a": 5.676, "c": 8.312}, "sites": [["Lu", "2a", 0, 0, 0], ["Mn", "2b", 0, 0, 0.5], ["F", "4e", 0, 0, 0.2517], ["F", "8h", 0.2673, 0.2673, 0]], "relaxed_in": "r²SCAN+U (U = 1.7 eV on Mn)", "starting_structure": "a calculated one from the Alexandria database"}, "ground_state": {"method": "r²SCAN+U", "program": "dft", "energy_above_hull_meV_per_atom": 67}, "notes_on_the_results": {"notes": ["By their coarse meshes of k-points, the list's energies can be several meV off.", "The lowest orders that were compared lie within 1 meV per magnetic atom of each other, so in this method the crystal would order only below about 10 K, if at all, unless other pairs of spins couple more strongly.", "Spins are opposed in all of the Mn–Mn pairs at 5.68 Å and in half at 5.78 Å. The spins form alternating (110) layers, 4.0 Å apart.", "This is the lowest state found from four collinear starts. The list's distances and energies, per Mn, are from rougher runs with fewer k-points, on the structure relaxed from parallel spins. With the full k-points, and relaxed only where that promised a gain, this state lies 0.5 meV per Mn below parallel spins. Relaxing this order promised next to no gain, so its structure is the one to which the parallel start relaxed.", "The electrons with a U may settle in several states, and this is the lowest that a search found in this cell."]}}